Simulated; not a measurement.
{"formula": "YCoAl4", "space_group": "Cmcm", "property": "plasma frequency and Fermi velocity", "method": {"name": "r²SCAN", "program": "The DFT code and BoltzTraP2 26.3.1", "known_error": "In our tests on 28 metals, its plasma frequencies missed the measured ones by 13% in the median and were mostly too high, most of all in the magnets Fe and FeSn, at 1.7 and 2.6 times the measured."}, "notes": ["BoltzTraP2 interpolated the bands from 452 irreducible k-points. The sums over the Fermi surface are at 300 K, without spin–orbit coupling. The plasma frequency is Drude's, unscreened. All electrons are taken to have one mean free path λ, which isn't calculated. Correlations that make electrons heavier are left out.", "The remaining notes are on the crystal's structure and ground state.", "r²SCAN puts the magnetic metals Cr, Fe and Co too low in energy beside many of their compounds, so one that has been made can seem unstable, most of all where that element is among its competing phases."], "structure": {"cell": {"a": 4.033, "b": 15.529, "c": 6.515}, "sites": [["Y", "4c", 0, 0.3806, 0.25], ["Co", "4c", 0, 0.7256, 0.25], ["Al", "4a", 0, 0, 0], ["Al", "4c", 0, 0.5789, 0.25], ["Al", "8f", 0, 0.1913, 0.0535]], "relaxed_in": "r²SCAN", "starting_structure": "a calculated one from the Alexandria database"}, "values": {"plasma_frequency_eV": 4.26, "rms_fermi_velocity_1e5_m_per_s": 6.05, "resistivity_times_mean_free_path_1e-16_ohm_m2": 17.2, "lowest_plasma_frequency_eV": 2.52, "highest_plasma_frequency_eV": 5.17, "resistivity_times_mean_free_path_along_best_axis_1e-16_ohm_m2": 11.3, "resistivity_times_mean_free_path_along_worst_axis_1e-16_ohm_m2": 42.9}, "ground_state": {"method": "r²SCAN", "program": "dft", "energy_above_hull_meV_per_atom": 29, "magnetic_order": "none"}, "notes_on_the_results": {"notes": ["The plasma frequency is 5.17 eV along a, 4.61 along c and 2.52 along b, with a root mean square of 4.26. On their own k-mesh, these sums have 0.32 states per eV and atom at the Fermi level.", "The resistivity times λ is 11.3 × 10⁻¹⁶ Ω m² along a, 16.1 along c and 42.9 along b, with a harmonic mean of 17.2.", "The remaining notes are on the crystal's structure and ground state.", "Another structure of this formula, one built by analogy with a form of CeCoAl₄, in space group Pmma, lies 24 meV per atom below the crystal."]}, "run_times": {"this_property": ["r²SCAN single point with band energies, 5 runs (12 atoms, 240 k-points): from 8 s (bands at 80 k-points) to 14 s (bands at 320 k-points) on 16 vCPUs, summing to 57 s.", "BoltzTraP2, band interpolation and Boltzmann transport, 3 runs (12 atoms): from 5 s (6 bands, 80 irreducible k-points) to 6 s (8 bands, 452 irreducible k-points) on 4 vCPUs (Intel Xeon), summing to 16 s.", "Together these used 16 vCPU-minutes."]}}